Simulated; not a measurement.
{"material": "amorphous Si₄₆Te₃₁S₂₃", "nominal_atomic_percent": {"S": 23.0, "Si": 46.0, "Te": 31.0}, "how_its_cells_were_made": "A learned potential (a NEP) cooled 6 melts of about 100 atoms (starting temperature 1200 K) at 0.7 K/ps, under 0.3 GPa, and another, PET-MAD, annealed them. VASP, in r²SCAN+rVV10 without spin, then relaxed each glass's atoms and volume at 0 K. The melts were cooled under a load, which was chosen to bring six trial glasses near their measured densities. So fast a quench leaves more disorder than a real glass has, and the composition may really crystallise or unmix.", "cell": "Number 5 of 6. One cell's values scatter about the glass's.", "atoms_in_the_cell": {"S": 23, "Si": 46, "Te": 31}, "structure": {"method": "A learned potential's quench, last relaxed in r²SCAN+rVV10 by our DFT code.", "cubic_cell_side_angstrom": 14.289, "positions_angstrom": {"S": [[0.46, 7.01, 11.82], [12.57, 7.6, 6.81], [12.04, 2.16, 11.59], [4.44, 0.29, 11.56], [5.09, 8.9, 10.24], [2.6, 11.66, 11.57], [14.24, 14.19, 7.23], [12.39, 10.46, 4.77], [6.48, 5.36, 9.74], [1.04, 9.21, 5.23], [7.05, 7.03, 12.94], [6.53, 1.43, 1.51], [12.23, 6.95, 3.31], [0.32, 0.35, 0.38], [3.41, 5.78, 7.2], [4.84, 0.9, 4.58], [8.86, 3.13, 10.47], [11.81, 13.69, 2.12], [12.53, 3.4, 3.43], [7.57, 0.65, 12.68], [5.95, 11.8, 12.33], [5.54, 3.95, 12.79], [13.29, 4.89, 9.84]], "Si": [[0.12, 3.83, 2.45], [10.54, 7.98, 6.25], [3.55, 3.38, 9.88], [9.51, 9.92, 7.08], [7.23, 2.03, 9.61], [8.93, 11.56, 3.63], [11.44, 5.07, 2.65], [2.82, 2.1, 8.09], [0.66, 1.37, 8.68], [4.04, 7.1, 10.81], [7.9, 0.06, 2.47], [5.72, 3.52, 10.69], [5.13, 6.09, 12.67], [2.96, 3.9, 4.19], [6.39, 13.67, 11.4], [10.25, 7.53, 3.96], [0.96, 5.35, 10.52], [3.01, 5.56, 9.3], [13.97, 10.48, 8.49], [11.27, 12.72, 8.86], [1.23, 12.8, 1.06], [7.76, 6.66, 10.95], [9.46, 13.92, 12.56], [4.07, 12.75, 12.62], [10.52, 1.87, 10.1], [9.78, 13.94, 10.19], [13.6, 3.28, 8.45], [7.56, 13.94, 9.36], [0.4, 10.91, 14.19], [13.5, 9.48, 6.34], [10.47, 10.52, 9.12], [14.26, 10.3, 3.69], [2.57, 3.89, 6.52], [7.36, 9.16, 7.54], [5.83, 0.55, 6.48], [2.04, 8.33, 11.26], [7.21, 12.97, 7.1], [13.66, 12.86, 8.85], [2.17, 10.02, 12.9], [6.26, 2.13, 3.52], [9.12, 11.97, 5.98], [11.11, 1.18, 13.27], [12.58, 13.97, 0.11], [7.18, 8.6, 9.8], [9.77, 13.04, 1.91], [11.46, 4.76, 0.36]], "Te": [[8.91, 9.21, 2.65], [9.26, 11.84, 14.06], [0.5, 14.19, 10.69], [1.9, 9.32, 8.86], [3.96, 9.41, 0.32], [9.09, 5.33, 3.46], [11.26, 2.68, 7.83], [3.66, 6.64, 0.35], [1.8, 2.01, 2.98], [6.58, 12.29, 3.1], [10.76, 6.96, 13.64], [1.08, 12.54, 3.56], [3.72, 13.03, 0.79], [5.3, 4.46, 3.38], [7.0, 7.04, 6.2], [8.55, 1.56, 4.43], [6.59, 2.86, 7.28], [9.27, 6.12, 7.45], [1.9, 3.33, 11.79], [11.02, 13.51, 6.45], [9.77, 2.89, 0.24], [12.77, 11.9, 12.89], [13.89, 9.14, 1.48], [5.61, 10.97, 7.17], [8.61, 10.45, 10.83], [3.85, 14.11, 7.84], [0.09, 4.29, 6.33], [12.44, 9.29, 10.09], [10.26, 6.32, 11.02], [13.88, 4.16, 14.28], [1.48, 5.79, 3.35]]}}, "density": {"method": "The volume that VASP's r²SCAN+rVV10 gave after the learned potential's quench.", "known_error": "It was about 4% under the measured density in 32 chalcogenide glasses and films.", "g_per_cm3": 3.41}, "thermal_conductivity": {"method": "Calculated by the harmonic theory of Allen and Feldman, in r²SCAN+rVV10 without spin, by our plane-wave PAW DFT code. That relaxed the cell's atoms again at its volume, to 0.003 eV/Å, and found its force constants by perturbation theory, at 300 eV and Γ. They were interpolated to 4×4×4 wavevectors, with the long-ranged forces of the Born charges. A mode's diffusivity sums its couplings to the others by the heat flux, and we gave that sum's delta function a Gaussian's standard deviation of 0.63 meV, which is four spacings of the lower half of the modes. The modes have Bose–Einstein statistics, and the structure is frozen at every temperature. Anharmonicity, the long free paths of sound waves, any electrons' heat and a film's interfaces are left out.", "known_error": "It usually reads low, and it failed its check on changes. For about 35 chalcogenide glasses and films at room temperature, it gave a median of about 0.75 of the measured value, and 0.6 to 1.15 for eight in ten. Most bulk selenides read about 0.7, as did Ge₂Sb₂Te₅, the best-measured film, while one laboratory's films and two Te-rich glasses mostly read high. It followed the changes among bulk Ge–Ga–Se glasses, but among like tellurides it did worse than assuming none. Other temperatures are unchecked, and many such glasses soften or crystallise below 600 K.", "at_300_k_w_per_m_k": 0.167, "along_x_y_and_z_at_300_k_w_per_m_k": [0.186, 0.163, 0.152], "by_temperature_w_per_m_k": {"100 K": 0.131, "150 K": 0.148, "200 K": 0.158, "250 K": 0.163, "300 K": 0.167, "400 K": 0.171, "500 K": 0.173, "600 K": 0.174}}, "dielectric_response": {"method": "Perturbation theory in r²SCAN+rVV10 by our DFT code, on one shifted k-point, with the ions' part from the harmonic modes at Γ. One soft mode can dominate that part in a cell.", "known_error": "These weren't checked against measurements, and defect levels in a quenched cell's gap can inflate them. In 99 chalcogenide cells the electronic constant was a median 6% above that of a method in VASP, and the static one 9%.", "electronic_dielectric_constant": 7.1, "static_dielectric_constant": 8.69, "mean_born_charges_e": {"S": -1.68, "Si": 1.39, "Te": -0.82}}, "run_times": ["r²SCAN+rVV10 relaxation, perturbation theory with a field and Allen–Feldman sums in our DFT code (100 atoms): 552 s on 16 vCPUs (AMD EPYC)."]}